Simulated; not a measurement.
{"formula": "RhInGa", "space_group": "P-62m", "property": "orbital make-up of the electronic states", "method": {"name": "r²SCAN, with Löwdin's projections of the states", "program": "our DFT code", "known_error": "In our tests on 61 crystals, our DFT code and VASP agreed within 0.05 eV on a centre and 1 point on a share nine times in ten, but another choice of orbitals often changes a share by 10 to 60% of itself, and typically moves a centre by 0.1 eV, or by 0.3 for an early metal's d and 0.7 for a metal's p."}, "notes": ["Our DFT code projects the states on free atoms' orbitals, made orthogonal by Löwdin's method, and our own script averages over energy, so counts and shares are approximate.", "A shell's centre is the mean energy of the middle 80% of its filled states, over all its element's atoms, and its marks are the means around their 10% and 90% points. Its count includes its share of the bonds, so a formally empty shell has one too.", "Energies are from the Fermi level, and states are counted down to −12 eV, or −17 for In 5s, In 5p, Ga 4s and Ga 4p. A shell may have gaps between its marks, so its centre is a mean and needn't be a level. Weight in a distant band can pull a mark far out, and the centre too.", "Densities of states are of both spins, and are converged to about 5%, except beside narrow peaks and in dips. Those at the Fermi level are averaged over about 0.1 eV, so beside a steep edge they take in its tail.", "The rest of the states lies in shells that aren't named, such as most elements' outer s, or in no orbital, as between the atoms. Most metals' empty p shells aren't projected on, so their neighbours' counts and shares take in part of that weight.", "These states are calculated without spin–orbit coupling, which would split In 5p."], "structure": {"cell": {"a": 7.055, "c": 3.533}, "sites": [["Rh", "1a", 0, 0, 0], ["Rh", "2d", "1/3", "2/3", 0.5], ["In", "3f", 0.3925, 0, 0], ["Ga", "3g", 0.735, 0, 0.5]], "relaxed_in": "r²SCAN", "starting_structure": "a calculated one from the Alexandria database"}, "values": {"filled_shells": {"Rh 4d": {"electrons_per_atom": 8.5, "centre_eV": -2.59, "lower_mark_eV": -4.6, "upper_mark_eV": -1.1}, "In 5s": {"electrons_per_atom": 1.0, "centre_eV": -5.99, "lower_mark_eV": -9.3, "upper_mark_eV": -2.1}, "In 5p": {"electrons_per_atom": 1.9, "centre_eV": -3.95, "lower_mark_eV": -8.5, "upper_mark_eV": -0.7}, "Ga 4s": {"electrons_per_atom": 1.1, "centre_eV": -6.6, "lower_mark_eV": -9.6, "upper_mark_eV": -2.4}, "Ga 4p": {"electrons_per_atom": 2.0, "centre_eV": -3.88, "lower_mark_eV": -8.1, "upper_mark_eV": -0.6}}, "states_at_the_fermi_level_per_eV_per_atom": 0.29, "mean_states_per_eV_per_atom_in_ranges_from_the_fermi_level": {"−1.5 to 0 eV": 0.48, "−0.3 to 0 eV": 0.34, "0 to 0.3 eV": 0.25, "0 to 1.5 eV": 0.36}, "shares_at_the_fermi_level_percent": {"Rh 4d": 36, "Ga 4p": 25, "In 5p": 22, "Ga 4s": 7, "In 5s": 5, "the rest": 5}, "states_at_the_fermi_level_per_eV_per_atom_of_its_element": {"Rh 4d": 0.31, "In 5s": 0.048, "In 5p": 0.2, "Ga 4s": 0.06, "Ga 4p": 0.22}}, "ground_state": {"method": "r²SCAN", "program": "our DFT code", "energy_above_hull_meV_per_atom": 96, "magnetic_order": "none"}, "notes_on_the_results": {"notes": ["Within 1.5 eV of the Fermi level the density of states, per eV and atom and averaged over about 0.1 eV, is highest (0.75) at −0.90 eV. It stays above half of that from −1.18 to −0.33 eV. Within 1.5 eV of the Fermi level it is lowest (0.18) at +0.40 eV."]}, "run_times": {"this_property": ["Our DFT code, r²SCAN single point with density of states (9 atoms, 360 k-points, 2,299-point k-mesh for the density of states): 36 s on 16 vCPUs (Intel Xeon)."]}}